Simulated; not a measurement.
{"formula": "InAs", "crystal": "InAs", "space_group": "F-43m", "property": "the lattice thermal conductivity of a pure crystal", "method": {"programs": "VASP 6.6.1 for the forces, phono3py 4.13 for three-phonon scattering and the Boltzmann equation, FourPhonon 1.3 for four-phonon scattering, and our own scripts for the sum over the three lowest branches, isotope scattering (by Tamura's formula), relaxations and force constants", "steps": ["The pure crystal was relaxed in each method, at 0 K and with no thermal expansion. HSE06's was relaxed in r²SCAN with the hybrid's change in the forces and stress added, as found in a supercell of 64 atoms.", "Its harmonic force constants come from moving each atom by ±0.02 Å, in r²SCAN in a supercell of 216 atoms. HSE06's and PBEsol's are those, plus the method's own difference from r²SCAN in 64 atoms. Each supercell has one k-point, away from Γ, and a cutoff of 420 eV. The host's In has its d shell in the PAW core. The dipoles' long-range part has VASP's Born charges in PBEsol, and the electronic permittivity in HSE06 from our DFT code. It's multiplied by 1.01 in HSE06 and 0.86 in PBEsol, as fitted to their distant force constants.", "Its third- and fourth-order constants were fitted to the forces in small, randomly shaken supercells, in r²SCAN and in PBEsol. HSE06 has no fit of its own. It takes r²SCAN's, with the third order multiplied by 1.03, the ratio of the two methods' cubic forces in one shaken supercell.", "The conductivity is the lattice's alone, with three-phonon, four-phonon and natural isotope scattering, and is a mean over directions unless one is named. Relaxation times were summed over a mesh of 29,791 wavevectors, except in the three lowest branches, which our own script summed over 6,000 distinct ones that crowd towards Γ. There the three- and four-phonon rates are interpolated, with the three-phonon ones near Γ calculated on meshes two and four times as fine. For longer waves than were calculated, both are taken to fall as the square of the frequency. What the full solution of the Boltzmann equation adds to the relaxation times' result was taken from a mesh of 9,261 wavevectors, and the tunnelling between branches was added."], "known_error": "Against measurements on 12 pure diamond, zincblende and wurtzite crystals at 300 K, the conductivity is typically off by 6% in r²SCAN, 7% in HSE06 and 8% in PBEsol, and ten are within 20% in every method. CdTe and ZnTe are 22 to 64% too high, though those samples conduct about a quarter less than handbooks give. No oxide, and no other structure, was among them. "}, "results": {"r²SCAN": {"mean_conductivity_W_per_m_K": {"200 K": 42.9, "300 K": 25.3, "400 K": 17.5, "600 K": 10.3}, "at_300_K_W_per_m_K": {"with no isotope scattering": 25.4, "with boundaries that limit free paths to 20 nm": 3.37, "with boundaries that limit free paths to 100 nm": 7.73, "with boundaries that limit free paths to 1000 nm": 16.4}, "below_which_10_50_and_90_percent_of_the_heat_is_carried_by_relaxation_times_at_300_K": {"frequency_THz": [0.22, 1.1, 2.3], "free_path_nm": [28, 420, 8400]}, "highest_phonon_THz": 7.16, "the_three_speeds_of_sound_averaged_over_directions_km_per_s": [2.17, 2.51, 4.23]}, "HSE06": {"mean_conductivity_W_per_m_K": {"200 K": 47.7, "300 K": 28.4, "400 K": 19.9, "600 K": 11.9}, "at_300_K_W_per_m_K": {"with no isotope scattering": 28.5, "with boundaries that limit free paths to 20 nm": 3.5, "with boundaries that limit free paths to 100 nm": 8.21, "with boundaries that limit free paths to 1000 nm": 18.0}, "below_which_10_50_and_90_percent_of_the_heat_is_carried_by_relaxation_times_at_300_K": {"frequency_THz": [0.23, 1.1, 2.4], "free_path_nm": [35, 470, 8500]}, "highest_phonon_THz": 7.27, "the_three_speeds_of_sound_averaged_over_directions_km_per_s": [2.24, 2.58, 4.29]}, "PBEsol": {"mean_conductivity_W_per_m_K": {"200 K": 37.1, "300 K": 21.6, "400 K": 14.6, "600 K": 8.51}, "at_300_K_W_per_m_K": {"with no isotope scattering": 21.6, "with boundaries that limit free paths to 20 nm": 3.21, "with boundaries that limit free paths to 100 nm": 7.06, "with boundaries that limit free paths to 1000 nm": 14.2}, "below_which_10_50_and_90_percent_of_the_heat_is_carried_by_relaxation_times_at_300_K": {"frequency_THz": [0.2, 1.0, 2.2], "free_path_nm": [21, 360, 8100]}, "highest_phonon_THz": 7.01, "the_three_speeds_of_sound_averaged_over_directions_km_per_s": [2.04, 2.38, 4.09]}}, "agreement": "Beside r²SCAN's mean conductivity at 300 K, HSE06's is 12% higher and PBEsol's is 15% lower. Both take part of their force constants from r²SCAN, so the three aren't independent.", "structure": {"cell_in_Å": {"r²SCAN": {"a": 6.131}, "HSE06": {"a": 6.109}, "PBEsol": {"a": 6.123}}, "sites_in_r²SCAN": [["In", "4a", 0.0, 0.0, 0.0], ["As", "4c", 0.25, 0.25, 0.25]], "starting_structure": "a measured one from the Crystallography Open Database"}, "notes": ["The pure crystal's band gap closes, or nearly so, at Γ in r²SCAN and PBEsol. The supercells' k-points avoid Γ, and have a gap."], "run_times": ["r²SCAN relaxation of the host in VASP (2 atoms): 205 s on 16 vCPUs (AMD EPYC).", "r²SCAN single point of the host's supercell in VASP, 10 runs (64 to 216 atoms): 33 to 845 s each on 32 vCPUs (AMD EPYC, Intel Xeon).", "r²SCAN force constants of the host in VASP, 2 runs (216 atoms): 1,378 to 1,627 s each on 32 vCPUs (AMD EPYC, Intel Xeon).", "the choice of shaken supercells: 2 s on 4 vCPUs (Intel Xeon).", "r²SCAN forces in a shaken supercell of the host in VASP, 38 runs (16 to 32 atoms): 52 to 369 s each on 16 vCPUs (AMD EPYC, Intel Xeon).", "PBEsol relaxation of the host in VASP (2 atoms): 64 s on 16 vCPUs (AMD EPYC).", "PBEsol Born charges of the host in VASP (2 atoms): 74 s on 32 vCPUs (Intel Xeon).", "the fit of the host's anharmonic force constants, 2 runs: 4 s each on 16 vCPUs (AMD EPYC).", "three-phonon and isotope scattering in phono3py, 3 runs: 445 to 574 s each on 16 vCPUs (AMD EPYC).", "four-phonon scattering in FourPhonon, 12 runs: 15 to 27 s each on 16 vCPUs (AMD EPYC, Intel Xeon).", "three-phonon scattering near Γ, on finer meshes, in phono3py, 9 runs: 77 to 226 s each on 16 vCPUs (AMD EPYC, Intel Xeon).", "the pure crystal's Boltzmann equation in phono3py, 3 runs: 169 to 239 s each on 16 vCPUs (AMD EPYC).", "HSE06 single point of the host's supercell in VASP, 7 runs (64 atoms): 140 to 334 s each on 32 vCPUs (AMD EPYC).", "r²SCAN relaxation of the host, with the hybrid's change in its forces and stress added, in VASP, 2 runs (2 atoms): 43 to 94 s each on 16 vCPUs (AMD EPYC, Intel Xeon).", "HSE06 force constants of the host in VASP, 2 runs (64 atoms): 405 to 567 s each on 32 vCPUs (AMD EPYC).", "r²SCAN force constants of the host in VASP, 2 runs (64 atoms): 305 to 311 s each on 16 vCPUs (AMD EPYC).", "PBEsol single point of the host's supercell in VASP, 3 runs (64 atoms): 25 to 34 s each on 32 vCPUs (AMD EPYC).", "PBEsol force constants of the host in VASP, 2 runs (64 atoms): 105 to 174 s each on 16 vCPUs (AMD EPYC).", "PBEsol forces in a shaken supercell of the host in VASP, 38 runs (16 to 32 atoms): 23 to 184 s each on 16 vCPUs (AMD EPYC, Intel Xeon)."]}